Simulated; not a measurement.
{"formula": "CaBi2F12", "space_group": "P-1", "property": "relaxed structure and formation energy", "method": {"name": "r²SCAN+rVV10", "program": "dft", "known_error": "On layered crystals in our tests, it missed measured formation enthalpies by 0.08 eV per atom and volumes by 1.9% on average; but in 131 F-rich crystals, r²SCAN+rVV10, mostly without a U, made every volume smaller than the measured one, by 6% on average. Its competing phases and elements may have used any of our builds. Put on one zero, their energies agreed within 0.13 meV per atom in nine of ten, but about one magnetic run in fifty ended in another state."}, "notes": ["A learned potential took the relaxation's first steps, and DFT finished it. No distortion of lower symmetry was looked for, except any that an order of spins or orbitals brings, so the crystal may be unstable against one.", "The values with spin–orbit coupling rest on a further run, with no atom moved. All the others leave it out. In our tests on four compounds of Pb, formation energies lay 0.12 eV per atom below measured enthalpies on average without the coupling, and 0.03 below with it.", "The hull is built from a list of measured and predicted phases of these elements, in the same method. Most of those were relaxed by a learned potential and then loosely by DFT, which in a few left the potential's cell as it was.", "Without spin–orbit coupling, which lowers free atoms of Tl, Pb, Bi and Po, the cohesive energy is too high.", "A label such as F1 counts that element's sites, in the structure's order.", "The formation energy is relative to fcc Ca, rhombohedral Bi and F₂ molecules.", "Our list of phases has no other structure of this formula, so none was compared.", "The gap of a halide in r²SCAN+rVV10 is typically 25 to 35% too narrow, by our tests."], "structure": {"cell": {"a": 5.082, "b": 5.732, "c": 8.792, "alpha": 104.57, "beta": 91.19, "gamma": 115.88}, "sites": [["Ca", "1a", 0, 0, 0], ["Bi", "2i", 0.2259, 0.4734, 0.7163], ["F", "2i", 0.1864, 0.7316, 0.6163], ["F", "2i", 0.1999, 0.7559, 0.2877], ["F", "2i", 0.2156, 0.7254, 0.9275], ["F", "2i", 0.2892, 0.2653, 0.8595], ["F", "2i", 0.2976, 0.2461, 0.531], ["F", "2i", 0.3304, 0.2846, 0.2187]], "relaxed_in": "r²SCAN+rVV10", "before_relaxation": {"source": "a guess, made by putting other elements into another crystal's structure, and relaxing or resizing it with learned potentials", "space_group": "P-1", "cell": {"a": 5.296, "b": 5.816, "c": 9.054, "alpha": 104.37, "beta": 91.47, "gamma": 115.78}, "sites": [["Ca", "1a", 0, 0, 0], ["Bi", "2i", 0.2222, 0.4737, 0.728], ["F", "2i", 0.1743, 0.7239, 0.6299], ["F", "2i", 0.1858, 0.7628, 0.2789], ["F", "2i", 0.1991, 0.7189, 0.931], ["F", "2i", 0.2855, 0.2681, 0.8676], ["F", "2i", 0.298, 0.2595, 0.5462], ["F", "2i", 0.3513, 0.2822, 0.2037]]}}, "values": {"formation_energy_eV_per_atom": -2.481, "energy_above_hull_meV_per_atom": 0, "cohesive_energy_eV_per_atom": 3.68, "band_gap_eV": 3.52, "gap_is_direct": true, "least_direct_gap_eV": 3.52, "density_g_per_cm3": 5.17, "volume_Å3_per_atom": 14.7, "magnetic_order": "none", "formation_energy_with_spin_orbit_eV_per_atom": -2.413, "band_gap_with_spin_orbit_eV": 3.56, "least_direct_gap_with_spin_orbit_eV": 3.56, "dimensions_of_bonding": 2, "is_polar": false, "nearest_neighbours_Å": {"Bi–F": 1.96, "Ca–F": 2.25}, "neighbours": {"Ca": "6 F (4 at 2.25 and 2 at 2.26 Å) [CaF₆ octahedron, angles 83 to 97°]", "Bi": "6 F at 1.96 to 2.06 Å [BiF₆ octahedron, angles 82 to 100°]", "F1, F2 and F5": "1 Bi at 1.96 to 1.98 Å", "F3, F4 and F6": "1 Bi at 2.04 to 2.06 Å and 1 Ca at 2.25 to 2.26 Å"}, "shortest_distances_of_other_pairs_Å": {"Ca–Bi": 3.96}, "lowest_mixture_of_other_formulas": [{"formula": "CaBiF7", "space_group": "P2_12_12", "share_of_atoms": 0.6, "formation_energy_eV_per_atom": -2.8, "structure_is_from": "our own calculations"}, {"formula": "BiF5", "space_group": "I4/m", "share_of_atoms": 0.4, "formation_energy_eV_per_atom": -1.98, "structure_is_from": "the Materials Project"}], "energy_above_that_mixture_meV_per_atom": -9}, "notes_on_the_results": {"notes": ["Through its 6 F, Ca shares corners with 6 Bi. Through its 6 F, Bi shares corners with 3 Ca.", "The strongest bonds, judged by their lengths, form layers, and the shortest contact between those is F–F at 2.75 Å.", "No moments survive from a start with parallel spins.", "The band gap is direct, at Γ."]}, "run_times": {"relaxation_and_ground_state": ["The learned potential PET-MAD, first guess at the structure, which DFT may not use (15 atoms): 14 s on 4 vCPUs (AMD EPYC).", "r²SCAN+rVV10 single point (15 atoms, 48 k-points, spin-polarised): 7 s on 16 vCPUs (AMD EPYC).", "r²SCAN+rVV10 single point (15 atoms, 32 k-points): 12 s on 4 vCPUs (AMD EPYC).", "r²SCAN+rVV10 relaxation, 2 runs (15 atoms): 13 s (192 k-points, 2 steps) and 16 s (48 k-points, 9 steps) on 16 vCPUs (AMD EPYC).", "r²SCAN+rVV10 single point with band energies, 2 runs (15 atoms, 48 k-points): 7 s (bands at 22 k-points) and 13 s (bands at 144 k-points) on 16 vCPUs (AMD EPYC).", "r²SCAN+rVV10+SOC single point with band energies (15 atoms, 32 k-points, bands at 15 k-points): 14 s on 16 vCPUs (AMD EPYC).", "Together these used 20 vCPU-minutes."]}}